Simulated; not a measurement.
{"material": "amorphous SiO₂/largely crystalline HfO₂ with an oxide layer of 75% Ge and 25% Be", "family": "dipole layers between amorphous silica and largely crystalline hafnia", "design": {"dopant": "Ge", "codopant": "Be", "share": 25}, "added_cations_1e14_per_cm2": {"Be": 1.81, "Ge": 5.44}, "method": "Learned potentials made this structure. NEP89 quenched the two films, and PET-MAD relaxed them, and then, with every mass set to 25 u, melted the middle of the stack at 5000 K, held it at 3200 K for 4.5 ps, cooled it to 1400 K in 9 ps and then to 100 K, and relaxed it. r²SCAN at 500 eV (PAW, Γ point, dipole correction) then relaxed it for up to 12 steps, towards 0.12 eV/Å. Atoms tagged 0 stayed where the potentials put them, and those tagged 2 moved as one body. The undoped stacks' and crystalline oxides' values were calculated beforehand in the DFT code, with the same PAW files. A threshold shift is the vacuum step of a blank, which is the same stack with a layer of HfO₂, less this stack's.", "check_against_measurements": "This method missed its check: for six elements, differences between mean shifts were 0.32 V off, where 0.25 was allowed and predicting no change gives 0.44. That supports a large change's direction, and not its size. The other quantities are unchecked. No measured shift was compared for Be. No measured shift was compared for Ge.", "limits": "There is no silicon channel, gate metal or fixed charge, and the layer was put at the interface by hand. The potentials have no explicit long-range electrostatics. PET-MAD's energies favour large dipoles more than r²SCAN's do, so it probably exaggerates differences between layers. The slab's free faces can set its gap. The melt's height is fixed by an assumed volume for each oxide, which the added thickness mostly repeats.", "note": "This is one small glass. Its step scatters from glass to glass by 0.6 to 1.2 V, depending on the layer, so only the mean of many is a prediction. A state's shares are as the DFT code divides it among the atoms, and another division would give other shares.", "zero_of_the_shifts": "The blank only adds HfO₂ to HfO₂, which should shift nothing, yet its vacuum step lies 0.26 ± 0.05 V from that of the stack with no layer, for an unknown cause. So the zero of these shifts is unsure by about that much, and those from the blank were mostly more negative than the measured ones. This layer's mean shift is negative from the blank and positive from the stack with no layer, so the calculation doesn't show which way it moves a threshold.", "threshold_shift_of_all_cells_V": {"mean": -0.013, "standard_error": 0.083, "cells": 125, "mean_from_the_stack_with_no_layer": 0.26}, "r2SCAN": {"vacuum_step_hafnia_less_silica_eV": -2.276, "slab_gap_eV": 3.711, "highest_filled_state_shares": {"Si": 0.0, "O": 0.96, "Hf": 0.04, "Be": 0.0, "Ge": 0.0}, "lowest_empty_state_shares": {"Si": 0.0, "O": 0.39, "Hf": 0.61, "Be": 0.0, "Ge": 0.0}, "threshold_shift_V": -0.028, "largest_force_left_eV_per_angstrom": 0.093, "dopants": {"Be": {"effective_coordination_number": 3.62, "oxygen_bond_angstrom": 1.647, "share_of_its_oxygens_on_Si": 0.12, "share_of_its_oxygens_on_Hf": 0.75}, "Ge": {"effective_coordination_number": 3.96, "oxygen_bond_angstrom": 1.747, "share_of_its_oxygens_on_Si": 0.5, "share_of_its_oxygens_on_Hf": 0.32}}, "Si_O_Si_bridges": 37, "oxygens_on_one_Si": 23, "O_O_bonds": 0}, "structure_from_the_learned_potentials": {"cell_angstrom": [10.5, 10.5, 29.0], "elements": "Si O Si Si Si O O Si O O Si O O O O O Si O Si O O O O Si O Si Si O O O O Si O O O Si Si Si O O O Si Si Si Si O Si O O O O O O Si O O Si O O O O O O O O O Si O O Si O O Hf Hf O O O O Hf O Hf O O O O O O O Hf O O O O Hf Hf O O O Hf Hf O O Hf Hf O O O Hf O O O O O O O Hf Hf O Hf O O O O O O O O Hf O Hf O Hf Hf O O Hf O Hf O Hf O Hf Hf O Be O O O O O Ge Ge Ge Ge O O Be Ge O O O Ge O O O O", "tags": "0001010000011000011101010110001101000011101101101010110000110100111010112122212111221112112122221221222122112211222122111122111212112112212211111111111111111111111111", "positions_angstrom": [[4.517, 4.554, 6.318], [3.075, 4.313, 7.012], [4.161, 9.939, 6.336], [7.628, 8.521, 12.76], [8.043, 7.101, 6.401], [4.164, 0.45, 10.414], [4.951, 3.144, 5.662], [3.866, 0.668, 8.816], [1.1, 3.578, 8.679], [8.564, 9.489, 8.767], [5.426, 1.963, 6.679], [9.954, 0.201, 10.821], [7.398, 0.58, 10.643], [9.339, 2.092, 8.407], [1.422, 2.11, 6.571], [8.844, 5.83, 5.805], [1.598, 0.598, 7.152], [8.801, 10.328, 17.96], [4.496, 2.301, 13.41], [5.985, 4.685, 12.269], [9.036, 8.365, 6.463], [1.361, 4.423, 11.851], [6.899, 2.22, 7.245], [8.047, 3.557, 18.108], [2.257, 0.732, 8.63], [3.812, 7.702, 12.754], [8.58, 9.983, 10.335], [7.51, 6.721, 7.899], [4.508, 1.939, 8.033], [8.569, 0.456, 6.51], [1.83, 0.729, 11.427], [0.358, 0.671, 12.076], [5.689, 4.797, 7.425], [2.935, 6.288, 12.913], [2.621, 10.382, 6.116], [6.006, 6.187, 8.198], [9.541, 4.578, 6.52], [8.461, 1.982, 7.026], [3.116, 9.031, 12.127], [6.139, 5.901, 9.742], [8.377, 8.7, 11.318], [9.264, 9.726, 7.3], [2.863, 4.793, 12.213], [3.577, 8.993, 18.607], [1.624, 3.633, 7.126], [0.054, 2.205, 12.57], [10.45, 3.702, 12.009], [5.227, 0.574, 5.864], [4.943, 7.344, 11.656], [0.638, 4.596, 6.261], [8.187, 3.532, 14.624], [5.017, 7.252, 7.477], [0.341, 10.138, 13.316], [3.265, 0.108, 11.754], [9.304, 4.631, 8.154], [4.519, 5.859, 5.328], [5.155, 7.275, 5.85], [0.322, 10.137, 7.344], [8.482, 5.138, 17.882], [3.775, 0.875, 13.103], [6.736, 7.377, 5.466], [3.175, 10.438, 19.378], [4.384, 8.617, 5.429], [4.37, 9.854, 7.975], [7.301, 6.947, 12.919], [9.69, 3.664, 10.59], [9.563, 4.457, 14.702], [8.979, 3.137, 6.004], [1.974, 8.243, 18.325], [10.008, 3.449, 9.039], [3.669, 4.94, 10.804], [8.482, 8.831, 14.087], [3.647, 2.944, 22.152], [1.864, 6.552, 19.58], [8.891, 1.533, 21.667], [3.65, 1.572, 23.627], [1.9, 4.062, 21.85], [7.099, 0.364, 19.751], [0.149, 2.947, 22.148], [7.609, 2.918, 19.562], [5.076, 0.916, 19.57], [7.133, 5.362, 20.026], [5.396, 1.533, 21.666], [3.645, 6.831, 23.598], [5.231, 9.469, 18.81], [1.998, 8.546, 14.806], [8.205, 1.003, 13.44], [1.902, 9.318, 21.838], [7.182, 9.195, 18.548], [7.207, 8.646, 16.517], [7.148, 4.392, 23.671], [3.386, 6.36, 16.193], [3.644, 4.389, 23.672], [0.151, 8.202, 22.118], [5.396, 5.54, 23.236], [8.896, 4.059, 21.856], [9.624, 4.681, 13.048], [3.654, 9.628, 23.656], [8.901, 0.277, 23.244], [0.124, 9.296, 18.336], [5.396, 4.06, 21.86], [0.15, 4.392, 23.665], [7.151, 8.198, 22.123], [0.66, 2.209, 16.524], [0.147, 6.832, 23.59], [5.393, 6.787, 21.644], [3.781, 7.822, 19.875], [9.024, 6.285, 19.622], [5.405, 9.316, 21.841], [1.9, 6.791, 21.64], [0.111, 2.589, 20.115], [1.985, 2.981, 18.015], [7.145, 1.574, 23.628], [0.152, 9.629, 23.656], [0.15, 1.573, 23.618], [8.486, 10.101, 15.571], [3.652, 8.199, 22.12], [7.145, 6.832, 23.599], [5.445, 6.177, 19.708], [5.865, 6.472, 17.702], [0.08, 0.008, 19.946], [6.362, 9.592, 12.726], [8.892, 6.788, 21.641], [7.154, 9.628, 23.662], [5.116, 1.439, 17.72], [3.518, 5.264, 19.342], [0.989, 0.604, 17.804], [1.899, 5.54, 23.229], [9.582, 1.347, 15.476], [7.145, 2.945, 22.153], [0.304, 5.4, 19.418], [7.162, 5.205, 13.684], [8.898, 5.539, 23.231], [4.496, 7.982, 14.212], [7.093, 7.864, 20.004], [5.403, 0.277, 23.245], [1.904, 1.535, 21.665], [9.021, 1.319, 19.53], [8.9, 9.317, 21.839], [1.903, 0.278, 23.242], [0.331, 3.953, 15.468], [1.735, 1.547, 19.484], [7.736, 6.672, 16.617], [3.673, 2.544, 19.912], [3.35, 3.73, 18.542], [3.528, 3.568, 13.056], [7.063, 1.114, 15.704], [5.843, 2.126, 12.499], [10.367, 9.35, 16.115], [1.764, 1.041, 15.315], [5.195, 5.717, 11.121], [3.438, 8.033, 15.611], [6.899, 0.743, 12.331], [1.046, 10.014, 14.918], [6.873, 3.485, 16.999], [8.903, 7.636, 18.061], [8.296, 1.949, 14.701], [5.848, 2.202, 16.375], [8.857, 5.889, 15.132], [9.335, 2.589, 17.809], [3.887, 9.018, 16.953], [4.816, 5.449, 16.581], [4.91, 2.607, 14.954], [0.078, 7.867, 20.001], [4.38, 3.959, 17.276], [6.131, 5.664, 15.358]]}, "structure_after_r2SCAN": {"cell_angstrom": [10.5, 10.5, 29.0], "elements": "Si O Si Si Si O O Si O O Si O O O O O Si O Si O O O O Si O Si Si O O O O Si O O O Si Si Si O O O Si Si Si Si O Si O O O O O O Si O O Si O O O O O O O O O Si O O Si O O Hf Hf O O O O Hf O Hf O O O O O O O Hf O O O O Hf Hf O O O Hf Hf O O Hf Hf O O O Hf O O O O O O O Hf Hf O Hf O O O O O O O O Hf O Hf O Hf Hf O O Hf O Hf O Hf O Hf Hf O Be O O O O O Ge Ge Ge Ge O O Be Ge O O O Ge O O O O", "tags": "0001010000011000011101010110001101000011101101101010110000110100111010112122212111221112112122221221222122112211222122111122111212112112212211111111111111111111111111", "positions_angstrom": [[4.517, 4.554, 6.318], [3.075, 4.313, 7.012], [4.161, 9.939, 6.336], [7.485, 8.493, 12.715], [8.043, 7.101, 6.401], [4.093, 0.447, 10.426], [4.951, 3.144, 5.662], [3.866, 0.668, 8.816], [1.1, 3.578, 8.679], [8.564, 9.489, 8.767], [5.426, 1.963, 6.679], [9.815, 0.246, 10.83], [7.255, 0.543, 10.587], [9.339, 2.092, 8.407], [1.422, 2.11, 6.571], [8.844, 5.83, 5.805], [1.598, 0.598, 7.152], [8.53, 10.302, 17.911], [4.333, 2.28, 13.348], [5.795, 4.67, 12.227], [9.036, 8.365, 6.463], [1.212, 4.477, 11.859], [6.899, 2.22, 7.245], [7.773, 3.534, 18.057], [2.257, 0.732, 8.63], [3.68, 7.704, 12.708], [8.482, 9.984, 10.321], [7.51, 6.721, 7.899], [4.508, 1.939, 8.033], [8.569, 0.456, 6.51], [1.704, 0.735, 11.401], [0.237, 0.694, 12.07], [5.689, 4.797, 7.425], [2.838, 6.278, 12.885], [2.621, 10.382, 6.116], [6.006, 6.187, 8.198], [9.541, 4.578, 6.52], [8.461, 1.982, 7.026], [2.966, 9.017, 12.07], [6.086, 5.916, 9.75], [8.275, 8.698, 11.302], [9.264, 9.726, 7.3], [2.736, 4.802, 12.155], [3.308, 8.97, 18.57], [1.624, 3.633, 7.126], [-0.047, 2.225, 12.591], [10.326, 3.715, 12.012], [5.227, 0.574, 5.864], [4.812, 7.348, 11.612], [0.638, 4.596, 6.261], [8.003, 3.506, 14.578], [5.017, 7.252, 7.477], [0.184, 10.14, 13.289], [3.133, 0.096, 11.721], [9.304, 4.631, 8.154], [4.519, 5.859, 5.328], [5.155, 7.275, 5.85], [0.322, 10.137, 7.344], [8.194, 5.122, 17.851], [3.628, 0.842, 13.088], [6.736, 7.377, 5.466], [2.914, 10.427, 19.323], [4.384, 8.617, 5.429], [4.37, 9.854, 7.975], [7.135, 6.923, 12.871], [9.62, 3.642, 10.574], [9.366, 4.449, 14.675], [8.979, 3.137, 6.004], [1.704, 8.242, 18.294], [10.008, 3.449, 9.039], [3.516, 4.97, 10.732], [8.324, 8.786, 14.059], [3.367, 2.907, 22.106], [1.58, 6.524, 19.531], [8.611, 1.496, 21.62], [3.37, 1.534, 23.58], [1.62, 4.025, 21.804], [6.842, 0.316, 19.72], [-0.131, 2.91, 22.101], [7.311, 2.876, 19.498], [4.828, 0.9, 19.512], [6.844, 5.32, 19.993], [5.116, 1.496, 21.62], [3.365, 6.794, 23.551], [4.966, 9.436, 18.792], [1.768, 8.492, 14.774], [8.047, 0.977, 13.379], [1.622, 9.281, 21.792], [6.909, 9.164, 18.505], [6.961, 8.629, 16.463], [6.868, 4.355, 23.624], [3.168, 6.331, 16.111], [3.364, 4.352, 23.626], [-0.129, 8.165, 22.072], [5.116, 5.503, 23.19], [8.616, 4.022, 21.809], [9.45, 4.676, 13.023], [3.374, 9.591, 23.61], [8.621, 0.24, 23.198], [-0.158, 9.262, 18.305], [5.116, 4.022, 21.814], [-0.13, 4.355, 23.619], [6.871, 8.161, 22.076], [0.434, 2.178, 16.478], [-0.133, 6.794, 23.544], [5.113, 6.75, 21.598], [3.5, 7.8, 19.836], [8.736, 6.265, 19.58], [5.125, 9.279, 21.795], [1.62, 6.754, 21.594], [-0.158, 2.559, 20.068], [1.74, 2.957, 17.981], [6.865, 1.537, 23.581], [-0.128, 9.592, 23.61], [-0.13, 1.536, 23.571], [8.258, 10.074, 15.525], [3.372, 8.162, 22.074], [6.865, 6.795, 23.552], [5.174, 6.14, 19.66], [5.619, 6.447, 17.652], [-0.211, -0.038, 19.924], [6.217, 9.56, 12.674], [8.612, 6.751, 21.595], [6.874, 9.592, 23.615], [4.92, 1.388, 17.655], [3.226, 5.241, 19.3], [0.675, 0.607, 17.8], [1.619, 5.503, 23.183], [9.372, 1.316, 15.44], [6.865, 2.908, 22.107], [0.016, 5.383, 19.383], [6.978, 5.175, 13.622], [8.618, 5.502, 23.185], [4.318, 8.019, 14.183], [6.835, 7.821, 19.953], [5.123, 0.24, 23.199], [1.624, 1.498, 21.618], [8.761, 1.289, 19.469], [8.62, 9.28, 21.793], [1.623, 0.24, 23.196], [0.125, 3.939, 15.451], [1.48, 1.534, 19.447], [7.488, 6.658, 16.565], [3.424, 2.522, 19.869], [3.088, 3.728, 18.484], [3.378, 3.539, 12.954], [6.843, 1.091, 15.61], [5.696, 2.098, 12.463], [10.143, 9.327, 16.087], [1.577, 0.981, 15.337], [5.051, 5.725, 11.063], [3.227, 8.008, 15.557], [6.744, 0.71, 12.27], [0.84, 9.971, 14.901], [6.618, 3.465, 16.931], [8.636, 7.622, 18.022], [8.115, 1.921, 14.632], [5.634, 2.157, 16.299], [8.645, 5.866, 15.12], [9.066, 2.575, 17.766], [3.637, 8.972, 16.926], [4.591, 5.417, 16.519], [4.693, 2.616, 14.9], [-0.202, 7.835, 19.961], [4.118, 3.948, 17.235], [5.914, 5.622, 15.298]]}, "run_times": ["melt and quench of 2 cells with the learned potential PET-MAD, 64 runs (166 atoms): 2,776 to 7,722 s each on 4 vCPUs (AMD EPYC, Intel Xeon).", "r²SCAN relaxation, 128 runs (166 atoms): 108 to 814 s each on 16 vCPUs (AMD EPYC, Intel Xeon).", "HSE06 single point, 4 runs (166 atoms): 473 to 689 s each on 16 vCPUs (AMD EPYC)."]}